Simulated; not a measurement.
{"material": "A free film of rock salt (Fm-3m) GaN with (110) faces, 10 layers of cations thick, in a 2×2 cell, at its crystal's own lattice, with 3 × (H2O taken up) on each face of the cell", "series": ["A free film of a compound in the phase rock salt (Fm-3m) with (110) faces, 10 layers of cations thick, in a 2×2 cell, at its crystal's own lattice, with 3 × (H2O taken up) on each face of the cell. What changes is the compound.", "A free film of rock salt (Fm-3m) GaN with (110) faces, 10 layers of cations thick, in a 2×2 cell, at its crystal's own lattice, with n × (H2O taken up) on each face of the cell. What changes is the number n.", "A free film of rock salt (Fm-3m) GaN with (110) faces, 10 layers of cations thick, in a 2×2 cell, at its crystal's own lattice, with both faces ended alike. What changes is the ending."], "method": "Plane-wave PAW DFT in VASP 6.6.1, with static nuclei and a 600 eV cutoff, on a neutral periodic film of Ga40N40H12O6 with 14 Å of vacuum and a dipole correction. It was cut from the crystal's r²SCAN+rVV10 structure (indexed on a cell of 4.218, 4.218 and 4.218 Å at 90.0°, 90.0° and 90.0°), with a face of 5.965 × 8.436 Å at 90.0°. Energies are on a 2×2 k-mesh that is shifted off Γ. Levels are on a 3×2 one with Γ, which can miss a band's edge, and so are HSE06's energies, as differences from r²SCAN+rVV10's. One-shot HSE06 is HSE06's energy and levels on r²SCAN+rVV10's orbitals, without self-consistency. There is no vibrational energy, substrate or electrode. The learned potential PET-MAD, with an electrostatic term of ours, relaxed 1055 arrangements of a face on 1 cut of the crystal, with the inside held, and then 64 whole films. With its steps, r²SCAN+rVV10 relaxed 7 structures, and this is the lowest that keeps the phase. The others ended +0.08, +0.18, +1.29, +1.36, +1.36 and -14.36 eV from it. No larger cell was searched, and no other phase unless the film fell into it. Its cations were cut only as they can be in the face's smallest cell. Every atom was free, with no symmetry. The other functionals' values are single points on that structure and on its crystal's. By our own marks, a film keeps its phase if at most a twentieth of its middle layers' bonds break, as few are new, and as vectors they lie within 0.35 Å of the crystal's on average. A bond that moves by over 1.2 Å counts as broken.", "known_errors": ["r²SCAN+rVV10's adsorption energies of water, with no vibrations, against 10 heats measured on oxides' powders: 39% off on average (our mark is 25%), and 10 are too large in size; the changes between them are 59% off (mark 50%), and 26 of 33 go the right way. This missed our marks.", "r²SCAN+rVV10's adsorption energies of water and ammonia, with no vibrations, against 6 from thermal desorption off single faces of TiO2 and MgO: 24% off on average (our mark is 25%), and 5 are too large in size; the changes between them are 40% off (mark 50%), and 6 of 6 go the right way. This met our marks.", "r²SCAN+rVV10's surface energies with water, against 7 measured on powders: 62% off on average (our mark is 25%), and 0 are too large in size; the changes between them are 92% off (mark 50%), and 13 of 17 go the right way. This missed our marks.", "The crystals' ionisation energies in HSE06, one-shot or self-consistent, against 9 from photoemission on oxides and GaN: 7% off on average (our mark is 10%), and 3 are too large in size; the changes between them are 71% off (mark 50%), and 24 of 27 go the right way. This missed our marks.", "A search with twice the effort, from another seed, found a lower form, by over 0.02 J/m², in 3 of 34 films with an ending or moved ions that keep their phase. The largest gain was 0.09 J/m², or 8% of their mean surface energy.", "The records give the forms so found, but a film with no such start may have missed as much.", "With hydrogen on the faces, the levels depend on which of several nearly tied arrangements is lowest. In 33 of our first 94 watered films with several forms, those within 0.1 eV of each other differed by over 0.5 eV in the vacuum's step, and by up to 1.9 eV, or 30% of an ionisation energy.", "In PBEsol, Quantum ESPRESSO's energies for each area differ from VASP's by 1.1% on average, in 82 of our bare films.", "On average over the 22 of our bare GaN films that had both, one-shot HSE06 differs from self-consistent HSE06 by 0.2% in the energy for each area, +0.15 eV (+2.4%) in the ionisation energy and -0.00 eV (-0.1%) in the gap."], "doubts": ["Some of these results are doubtful; see the notes after them."], "thickness_at_the_crystal's_density_nm": 1.49, "levels_eV": {"the_top's_vacuum_over_the_bottom's": {"r²SCAN+rVV10": -0.01, "r²SCAN": -0.01, "PBEsol": -0.01, "LDA": -0.01}, "about_the_edges": "Against the vacuum beside each face. The film's own edges are its last filled and first empty levels, wherever in the film they lie. The crystal's edges are those of the bulk, placed by the mean potential at the middle layers' cations, so they leave out surface states and confinement.", "the_film's_own_edges": {"r²SCAN+rVV10": {"top": {"ionisation_energy": 3.88, "electron_affinity": 1.92}, "bottom": {"ionisation_energy": 3.89, "electron_affinity": 1.92}, "gap": 1.97}, "one-shot HSE06": {"top": {"ionisation_energy": 4.39, "electron_affinity": 1.67}, "bottom": {"ionisation_energy": 4.4, "electron_affinity": 1.68}, "gap": 2.72}}, "the_crystal's_edges": {"r²SCAN+rVV10": {"top": {"ionisation_energy": 3.82, "electron_affinity": 2.7}, "bottom": {"ionisation_energy": 3.83, "electron_affinity": 2.71}, "gap": 1.12}, "one-shot HSE06": {"top": {"ionisation_energy": 4.29, "electron_affinity": 2.48}, "bottom": {"ionisation_energy": 4.3, "electron_affinity": 2.49}, "gap": 1.81}}, "change_in_the_crystal's_ionisation_energy_from_the_bare_film_as_the_faces'_mean": {"r²SCAN+rVV10": -1.46, "one-shot HSE06": -1.46, "methods_agree_on_the_sign": "yes"}}, "r²SCAN+rVV10_structure": {"about": "Coordinations are Hoppe's effective ones, with their weighted bond lengths. An anion's charge is Bader's, with its hydrogens'. A face's anions are those down to 1.2 Å under its outer layer of cations.", "space_group_within_0.05_A": "P1", "its_cut_leaves_two_like_faces": true, "the_crystal": {"coordination": 6.0, "bond_A": 2.109, "bader_charge_e": 1.74, "anions": ["4 N on 6 cations at 2.11 Å, -1.74 e"]}, "layers_of_cations_from_the_top": {"coordination": [4.0, 4.2, 5.6, 5.9, 6.0, 6.0, 5.9, 5.6, 4.2, 4.0], "bond_A": [1.922, 1.963, 2.087, 2.094, 2.107, 2.106, 2.094, 2.086, 1.962, 1.921], "bader_charge_e": [1.72, 1.67, 1.73, 1.74, 1.73, 1.73, 1.73, 1.73, 1.67, 1.72]}, "spacings_between_them_A": [1.894, 1.466, 1.541, 1.465, 1.511, 1.463, 1.543, 1.465, 1.897], "their_changes_from_the_crystal's_percent": [27.0, -1.7, 3.3, -1.7, 1.4, -1.9, 3.5, -1.8, 27.2], "each_face's_anions_and_any_foreign_ones_inside": {"top": ["1 N on 4 cations at 1.93 Å, -1.61 e", "1 NH on 2 cations at 1.87 Å, -1.10 e", "1 NH on 3 cations at 1.93 Å, -1.07 e", "2 NH2 on 2 cations at 1.98 Å, -0.51 e", "1 O on 2 cations at 1.81 Å, -1.29 e", "1 O on 4 cations at 2.01 Å, -1.32 e"], "bottom": ["1 N on 4 cations at 1.93 Å, -1.61 e", "1 NH on 2 cations at 1.87 Å, -1.10 e", "1 NH on 3 cations at 1.93 Å, -1.07 e", "2 NH2 on 2 cations at 1.98 Å, -0.51 e", "1 O on 2 cations at 1.81 Å, -1.29 e", "1 O on 4 cations at 2.01 Å, -1.32 e"], "inside": ["2 O on 4 cations at 2.04 Å, -1.34 e"]}, "cell_A": [[5.965, 0.0, 0.0], [0.0, 8.436, 0.0], [0.0, 0.0, 32.1]], "fractional_positions": {"H": "0.4103 0.5824 0.7818; 0.4391 0.0253 0.7816; 0.9458 0.0526 0.7792; 0.3530 0.3929 0.7786; 0.9785 0.2125 0.7505; 0.5723 0.7677 0.7307; 0.8233 0.4820 0.2691; 0.2273 0.0374 0.2495; 0.6007 0.8559 0.2212; 0.1941 0.1978 0.2210; 0.6883 0.2239 0.2186; 0.6588 0.6665 0.2182", "N": "0.3832 0.4919 0.7615; 0.4567 0.9647 0.7544; 0.9584 0.0904 0.7492; 0.1016 0.7557 0.7075; 0.6024 0.6970 0.7052; 0.2285 0.4794 0.6677; 0.7477 0.0056 0.6640; 0.2467 0.0338 0.6637; 0.9746 0.7473 0.6165; 0.4722 0.7444 0.6151; 0.9997 0.2528 0.6148; 0.4995 0.2563 0.6128; 0.7474 0.0001 0.5718; 0.2496 0.0005 0.5709; 0.2451 0.4981 0.5707; 0.7473 0.5001 0.5667; 0.0069 0.7508 0.5245; 0.5053 0.7509 0.5229; 0.0014 0.2484 0.5226; 0.4992 0.2488 0.5221; 0.7497 0.0013 0.4782; 0.2511 0.0011 0.4775; 0.2560 0.4988 0.4771; 0.7562 0.4977 0.4756; 0.9969 0.7500 0.4337; 0.4945 0.7510 0.4294; 0.4996 0.2490 0.4288; 0.9985 0.2487 0.4287; 0.7486 0.9925 0.3873; 0.2492 0.9962 0.3853; 0.7214 0.5054 0.3845; 0.2235 0.5023 0.3843; 0.4955 0.2152 0.3363; 0.9967 0.2442 0.3363; 0.4770 0.7703 0.3321; 0.8529 0.5529 0.2946; 0.3503 0.4939 0.2928; 0.2072 0.1595 0.2509; 0.7057 0.2848 0.2458; 0.6316 0.7573 0.2385", "O": "0.8995 0.4267 0.7475; 0.5637 0.2662 0.7029; 0.7464 0.4799 0.6553; 0.9962 0.7690 0.3449; 0.8141 0.9832 0.2972; 0.1484 0.8227 0.2521", "Ga": "0.1256 0.5379 0.7249; 0.6697 0.0629 0.7211; 0.6382 0.4773 0.7209; 0.1960 0.9661 0.7207; 0.8430 0.7776 0.6717; 0.3428 0.7049 0.6688; 0.2755 0.2582 0.6586; 0.7481 0.2481 0.6526; 0.4980 0.9877 0.6208; 0.0121 0.0026 0.6189; 0.0117 0.5050 0.6186; 0.5145 0.4999 0.6107; 0.7477 0.7520 0.5713; 0.2388 0.7505 0.5713; 0.2511 0.2487 0.5679; 0.7520 0.2481 0.5666; 0.5003 0.9990 0.5249; 0.9995 0.9989 0.5247; 0.9996 0.5002 0.5231; 0.5024 0.5006 0.5217; 0.7518 0.7485 0.4784; 0.2500 0.7495 0.4771; 0.2501 0.2504 0.4757; 0.7493 0.2506 0.4748; 0.0021 0.0012 0.4334; 0.5006 0.0006 0.4323; 0.9961 0.4973 0.4292; 0.4896 0.4990 0.4288; 0.7649 0.7490 0.3895; 0.2617 0.7444 0.3815; 0.2612 0.2465 0.3814; 0.7461 0.2625 0.3791; 0.9971 0.0009 0.3475; 0.5243 0.9911 0.3416; 0.5931 0.5457 0.3309; 0.0919 0.4725 0.3288; 0.4449 0.2835 0.2795; 0.9189 0.1869 0.2791; 0.8872 0.7725 0.2789; 0.3738 0.7116 0.2750"}}, "notes_on_the_results": {"doubts": ["Any faces with which it leaves its phase are passed over, so its faces needn't be those that it has at other thicknesses.", "Its outer layers have turned into another phase, which may grow further in. So its energy and stress include that change, depend on how far it has gone, and aren't its faces' own.", "The bare film that its change counts from is only metastable, 1.18 J/m² over one that has left the phase, in r²SCAN+rVV10.", "No barrier towards the lower film was calculated, so this one may only rest on a shoulder on the way there."]}, "run_times": ["a crystal's r²SCAN+rVV10 relaxation in VASP, with steps from PET-MAD, 4 runs (2 to 4 atoms): 209 to 715 s each on 8 vCPUs (AMD EPYC).", "a search of the faces with the learned potential PET-MAD, 5 runs (20 to 98 atoms): 68 to 975 s each on 16 vCPUs (AMD EPYC, Intel Xeon).", "a film's r²SCAN+rVV10 relaxation in VASP, with steps from PET-MAD, 4 runs (20 atoms): 251 to 1,578 s each on 16 vCPUs (AMD EPYC, Intel Xeon).", "a film's r²SCAN+rVV10 relaxation in VASP, with steps from PET-MAD, 12 runs (98 atoms): 1,522 to 11,224 s each on 32 vCPUs (AMD EPYC, Intel Xeon).", "relaxations with the learned potential PET-MAD, 2 runs (20 to 98 atoms): 53 to 62 s each on 8 vCPUs (AMD EPYC).", "a film's single points in VASP, in r²SCAN+rVV10, r²SCAN, PBEsol and the LDA, with Bader's charges by critic2 (98 atoms): 2,345 s on 32 vCPUs (AMD EPYC).", "a film's one-shot HSE06 single point in VASP, after one in r²SCAN+rVV10 (98 atoms): 2,178 s on 32 vCPUs (AMD EPYC).", "a crystal's single points in VASP, in r²SCAN+rVV10, r²SCAN, PBEsol and the LDA, with Bader's charges by critic2, 4 runs (2 to 8 atoms): 116 to 286 s each on 8 vCPUs (AMD EPYC).", "a crystal's one-shot HSE06 single point in VASP, after one in r²SCAN+rVV10, 4 runs (2 to 8 atoms): 186 to 384 s each on 8 vCPUs (AMD EPYC, Intel Xeon).", "a film's single points in VASP, in r²SCAN+rVV10, r²SCAN, PBEsol and the LDA, with Bader's charges by critic2 (20 atoms): 526 s on 16 vCPUs (AMD EPYC).", "a film's r²SCAN+rVV10 single point in VASP, as a triplet (20 atoms): 984 s on 16 vCPUs (AMD EPYC).", "a film's one-shot HSE06 single point in VASP, after one in r²SCAN+rVV10 (20 atoms): 945 s on 16 vCPUs (AMD EPYC).", "a crystal's r²SCAN+rVV10 relaxation in VASP, with steps from PET-MAD (8 atoms): 533 s on 16 vCPUs (AMD EPYC).", "a molecule's r²SCAN+rVV10 relaxation in VASP, and its single points in the other functionals (3 atoms): 457 s on 16 vCPUs (AMD EPYC)."]}